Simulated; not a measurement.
{"formula": "K2EuSiSe5", "space_group": "P2_1/c", "property": "electric field gradients and quadrupole couplings", "method": {"name": "r²SCAN+rVV10", "program": "dft", "known_error": "In our tests on 74 crystals, none a known magnet or with a U, 83 quadrupole couplings lay typically 10% from the measured ones, but small ones can be far off, and in four salts with nearly degenerate d orbitals Fe's Mössbauer splittings were mostly 1.6 to 3 times too large."}, "notes": ["The gradients are for atoms at rest. Vzz is the tensor's principal value of largest size. A coupling is the size of eQVzz/h, for the isotope's tabulated quadrupole moment Q (Stone, IAEA, INDC(NDS)-0833, 2021). A site's number counts its element's sites in the structure's order.", "Spin–orbit coupling is left out, which can move the gradients at and beside Eu. In our tests it moved some heavy elements' by next to nothing, and Bi's in Bi₂Se₃ by over half.", "We haven't compared a gradient at Eu with measurement, so the known error doesn't cover it.", "The gradients are those of the magnetic state, whose order, uneven filling of the orbitals or slight distortion can give a site a gradient or an asymmetry that the structure's symmetry forbids. Where it makes a site's atoms differ, the largest is given. An NQR line leaves out the hyperfine field of that order, which would split it.", "The remaining notes are on the crystal's structure and ground state.", "r²SCAN can make the volume of a compound of divalent Eu 5% too small.", "r²SCAN puts europium's filled 4f states too high, so the real gap may be much wider than r²SCAN's.", "r²SCAN+rVV10 can choose the wrong magnetic order, or give one to a crystal that really has none."], "caution": "The crystal's structure or ground state is in some doubt; see the notes after the results.", "values": {"sites": {"K1": {"Vzz_1e21_V_per_m2": -1.71, "asymmetry": 0.78, "Vzz_axis": "at 17° to its shortest bond (to Se)", "isotope": "39K", "quadrupole_coupling_size_MHz": 2.49, "highest_NQR_line_MHz": 1.37}, "K2": {"Vzz_1e21_V_per_m2": -1.57, "asymmetry": 0.6, "Vzz_axis": "towards a neighbouring Se", "isotope": "39K", "quadrupole_coupling_size_MHz": 2.29, "highest_NQR_line_MHz": 1.21}, "Eu": {"Vzz_1e21_V_per_m2": -7.78, "asymmetry": 0.49, "isotope": "151Eu", "quadrupole_coupling_size_MHz": 170, "highest_NQR_line_MHz": 48.9}, "Si": {"Vzz_1e21_V_per_m2": 1.42, "asymmetry": 0.72}, "Se1": {"Vzz_1e21_V_per_m2": 27.1, "asymmetry": 0.04}, "Se2": {"Vzz_1e21_V_per_m2": -29.9, "asymmetry": 0.75}, "Se3": {"Vzz_1e21_V_per_m2": 27.9, "asymmetry": 0.11}, "Se4": {"Vzz_1e21_V_per_m2": 22.9, "asymmetry": 0.67}, "Se5": {"Vzz_1e21_V_per_m2": 68.7, "asymmetry": 0.07}}}, "structure": {"cell": {"a": 11.621, "b": 9.776, "c": 8.822, "beta": 91.28}, "sites": [["K", "4e", 0.0535, 0.1985, 0.0364], ["K", "4e", 0.196, 0.5555, 0.8681], ["Eu", "4e", 0.4855, 0.2308, 0.1004], ["Si", "4e", 0.2525, 0.02, 0.792], ["Se", "4e", 0.0739, 0.5141, 0.1941], ["Se", "4e", 0.2466, 0.6293, 0.496], ["Se", "4e", 0.2868, 0.2406, 0.8531], ["Se", "4e", 0.3997, 0.5393, 0.1376], ["Se", "4e", 0.4151, 0.5629, 0.6652]], "relaxed_in": "r²SCAN+rVV10", "starting_structure": "a measured one from the Crystallography Open Database"}, "ground_state": {"method": "r²SCAN+rVV10", "program": "dft", "energy_above_hull_meV_per_atom": 21, "magnetic_order": "ferromagnetic", "kind_of_order_is_decided_in_this_method": false}, "notes_on_the_results": {"notes": ["The remaining notes are on the crystal's structure and ground state.", "The magnetic order is undecided, since the lowest states are too close to rank with confidence."]}, "run_times": {"this_property": ["r²SCAN+rVV10 single point with electric field gradients (36 atoms, 54 k-points, spin-polarised): 4.2 min on 16 vCPUs (Intel Xeon)."]}}